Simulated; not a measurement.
{"formula": "Hf3Zr3In2", "space_group": "Pmmm", "property": "orbital make-up of the electronic states", "method": {"name": "r²SCAN, with Löwdin's projections of the states", "program": "our DFT code", "known_error": "In our tests on 61 crystals, our DFT code and VASP agreed within 0.05 eV on a centre and 1 point on a share nine times in ten, but another choice of orbitals often changes a share by 10 to 60% of itself, and typically moves a centre by 0.1 eV, or by 0.3 for an early metal's d and 0.7 for a metal's p."}, "notes": ["Our DFT code projects the states on free atoms' orbitals, made orthogonal by Löwdin's method, and our own script averages over energy, so counts and shares are approximate.", "A shell's centre is the mean energy of the middle 80% of its filled states, over all its element's atoms, and its marks are the means around their 10% and 90% points. Its count includes its share of the bonds, so a formally empty shell has one too.", "Energies are from the Fermi level, and states are counted down to −17 eV. A shell may have gaps between its marks, so its centre is a mean and needn't be a level. Weight in a distant band can pull a mark far out, and the centre too.", "Densities of states are of both spins, and are converged to about 5%, except beside narrow peaks and in dips. Those at the Fermi level are averaged over about 0.1 eV, so beside a steep edge they take in its tail.", "The rest of the states lies in shells that aren't named, such as most elements' outer s, or in no orbital, as between the atoms. Most metals' empty p shells aren't projected on, so their neighbours' counts and shares take in part of that weight.", "These states are calculated without spin–orbit coupling, which would split Hf 5d and In 5p."], "values": {"filled_shells": {"Hf 5d": {"electrons_per_atom": 3.0, "centre_eV": -1.51, "lower_mark_eV": -4.1, "upper_mark_eV": -0.3}, "Zr 4d": {"electrons_per_atom": 3.1, "centre_eV": -1.48, "lower_mark_eV": -3.8, "upper_mark_eV": -0.3}, "In 5s": {"electrons_per_atom": 1.1, "centre_eV": -6.41, "lower_mark_eV": -7.5, "upper_mark_eV": -4.3}, "In 5p": {"electrons_per_atom": 2.5, "centre_eV": -2.53, "lower_mark_eV": -4.5, "upper_mark_eV": -1.1}}, "states_at_the_fermi_level_per_eV_per_atom": 0.75, "mean_states_per_eV_per_atom_in_ranges_from_the_fermi_level": {"−1.5 to 0 eV": 0.89, "−0.3 to 0 eV": 0.9, "0 to 0.3 eV": 0.57, "0 to 1.5 eV": 0.85}, "shares_at_the_fermi_level_percent": {"Zr 4d": 43, "Hf 5d": 40, "In 5p": 7, "In 5s": 1, "the rest": 9}, "states_at_the_fermi_level_per_eV_per_atom_of_its_element": {"Hf 5d": 0.8, "Zr 4d": 0.85, "In 5s": 0.016, "In 5p": 0.21}}, "structure": {"cell": {"a": 4.43, "b": 4.442, "c": 8.904}, "sites": [["Hf", "1a", 0, 0, 0], ["Hf", "1c", 0, 0, 0.5], ["Hf", "1f", 0.5, 0.5, 0], ["Zr", "1h", 0.5, 0.5, 0.5], ["Zr", "2s", 0.5, 0, 0.2484], ["In", "2r", 0, 0.5, 0.249]], "relaxed_in": "r²SCAN", "starting_structure": "a calculated one from the Alexandria database"}, "ground_state": {"method": "r²SCAN", "program": "our DFT code", "energy_above_hull_meV_per_atom": 6, "magnetic_order": "none"}, "notes_on_the_results": {"notes": ["Within 1.5 eV of the Fermi level the density of states, per eV and atom and averaged over about 0.1 eV, is highest (1.63) at +0.70 eV. It stays above half of that from +0.33 to +0.97 eV. Within 1.5 eV of the Fermi level it is lowest (0.13) at the upper end of that range."]}, "run_times": {"this_property": ["Our DFT code, r²SCAN single point with density of states (8 atoms, 256 k-points, 1,800-point k-mesh for the density of states): 36 s on 16 vCPUs (AMD EPYC)."]}}